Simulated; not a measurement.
{"formula": "TlBa2(OH)7", "space_group": "C2/c", "property": "large polarons", "method": {"name": "r²SCAN, by Fröhlich's model and Feynman's solution of it, from the band masses, the Born charges and the vibrations at Γ", "program": "dft", "known_error": "In our tests on six simple semiconductors and halides, the electrons' coupling lay within 20% of the value that follows from measurements in five (listed by Devreese, arXiv:cond-mat/0004497) and was half of it in CuCl (whose measured phonon we took from memory), and holes, edges of d or f bands and compounds of Pb, Bi or Po weren't tested."}, "notes": ["Spin–orbit coupling is left out. Where an edge is made of the levels of Tl, other than s levels, it can change that carrier's mass severalfold, and the other values change with the mass.", "Masses are in electron masses, at the polar phonons' energy from each band edge, and α is the Fröhlich coupling. The model leaves out short-range forces, which can trap a carrier whatever its α.", "Here k is in the reciprocal vectors of the cell that is given.", "The remaining notes are on the crystal's structure and ground state.", "The gap in r²SCAN is typically 20 to 30% too narrow, by our tests."], "caution": "Some of these results are doubtful; see the notes after them.", "structure": {"cell": {"a": 11.915, "b": 6.512, "c": 10.591, "beta": 98.65}, "sites": [["Tl", "4c", 0.25, 0.25, 0], ["Ba", "8f", 0.1197, 0.1885, 0.6327], ["O", "4e", 0, 0.5099, 0.25], ["O", "8f", 0.0972, 0.051, 0.8986], ["O", "8f", 0.1678, 0.4539, 0.4575], ["O", "8f", 0.1894, 0.2081, 0.196], ["H", "4e", 0, 0.362, 0.25], ["H", "8f", 0.1073, 0.4834, 0.3855], ["H", "8f", 0.1322, 0.0603, 0.3577], ["H", "8f", 0.1385, 0.3222, 0.2023]], "relaxed_in": "r²SCAN", "starting_structure": "a calculated one from the Materials Project"}, "values": {"electron_frohlich_coupling": 3.38, "electron_polaron_binding_meV": 145, "electron_polaron_mass_m_e": 1.1, "hole_frohlich_coupling": null, "hole_polaron_binding_meV": null, "hole_polaron_mass_m_e": null, "mean_longitudinal_polar_phonon_meV": 41}, "ground_state": {"method": "r²SCAN", "program": "dft", "energy_above_hull_meV_per_atom": 0, "magnetic_order": "none"}, "notes_on_the_results": {"notes": ["ε∞ is 3.04 and ε₀ is 11.7, and 1/ε∞ − 1/ε₀, as a mean over directions, is 0.241. The longitudinal polar modes that screen most lie between 23 and 93 meV. One mean stands for them only roughly.", "Electrons, at Γ: the conductivity mass is 0.53, and α uses ⟨√m⟩² = 0.53. Summed over the polar modes, α is 3.38, and with a mean phonon of 41 meV the length √(ħ/2mω) is 13.3 Å. The polaron is bound by 145 meV, and its mass is 1.1.", "Holes, at the zone-boundary point k = (1, 0, 0): the conductivity mass is 4.1, and α uses ⟨√m⟩² = 4.7. Summed over the polar modes, α is 10.11, and with a mean phonon of 41 meV the length √(ħ/2mω) is 4.4 Å. The polaron is bound by 561 meV, and its mass is 1200. With the band's anisotropy, the coupling is taken to add to the polaron's mass as α = 12.15 would in a round band. By direction and band, the masses run from about 2.1 to 11 or more, so one mass stands for them only roughly. The polaron's binding and mass are unsure, since so strongly coupled a carrier may well trap itself and hop, which a large polaron's model doesn't describe. None of these numbers for the holes counts as a value, since in r²SCAN another valley at Γ, or a flat stretch of the band, lies within 0.05 eV of their edge, and the model leaves that out."]}, "run_times": {"this_property": ["r²SCAN DFPT Γ-point phonons, permittivity and Born charges with their ground state (34 atoms, 24 k-points, further k-points of its own for the field's response): 61 s on 16 vCPUs (AMD EPYC).", "r²SCAN single point with band energies, 2 runs (34 atoms, 24 k-points, bands at 105 k-points): 20 s each on 16 vCPUs (AMD EPYC).", "r²SCAN single point with band energies, 2 runs (34 atoms, 24 k-points, bands at 5 k-points): 16 to 17 s each on 4 vCPUs (AMD EPYC).", "Together these used 29 vCPU-minutes."]}}